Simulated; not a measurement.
{"formula": "FeNi3Ir2", "space_group": "P-1", "property": "band gap", "method": {"name": "HSE06, without phonons or spin–orbit coupling", "program": "dft", "known_error": "In our tests HSE06 closed several narrow gaps, of up to 0.3 eV, and an optical one of 0.75 eV. A zero can also be false where the real crystal has a lower symmetry."}, "notes": ["The remaining notes are on the crystal's structure and ground state.", "r²SCAN puts the magnetic metals Cr, Fe and Co too low in energy beside many of their compounds, so one that has been made can seem unstable, most of all where that element is among its competing phases.", "r²SCAN can give a metal moments that are too large, or that the real one lacks, and can choose the wrong order."], "caution": "The crystal's structure or ground state is in some doubt; see the notes after the results.", "values": {"band_gap_eV": 0.0}, "structure": {"cell": {"a": 4.486, "b": 5.146, "c": 6.824, "alpha": 100.31, "beta": 96.56, "gamma": 106.97}, "sites": [["Fe", "2i", 0.2472, 0.1234, 0.248], ["Ni", "2i", 0.2487, 0.2908, 0.9124], ["Ni", "2i", 0.254, 0.9639, 0.5811], ["Ni", "2i", 0.253, 0.6333, 0.2515], ["Ir", "2i", 0.2475, 0.7887, 0.919], ["Ir", "2i", 0.2501, 0.4567, 0.5811]], "relaxed_in": "r²SCAN", "starting_structure": "a calculated one from the Alexandria database"}, "ground_state": {"method": "r²SCAN", "program": "dft", "energy_above_hull_meV_per_atom": 65, "band_gap_eV": 0.0, "band_gap_with_spin_orbit_eV": 0.0, "magnetic_order": "antiferromagnetic", "kind_of_order_is_decided_in_this_method": false}, "notes_on_the_results": {"notes": ["The remaining notes are on the crystal's structure and ground state.", "The magnetic order is undecided, since the lowest states are too close to rank with confidence.", "A non-collinear magnetic order, of which none was calculated, is likely to be lower.", "In its magnetic order, a distortion shifts atoms by up to 0.01 Å, which is averaged out in the structure that is given."]}, "run_times": {"this_property": ["HSE06 single point with band energies (48 atoms, 12 k-points, bands at 3 k-points, spin-polarised): 5.3 min on 32 vCPUs (Intel Xeon).", "HSE06 single point (48 atoms, 12 k-points, spin-polarised): 3.4 min on 32 vCPUs (Intel Xeon).", "Together these used 4.6 vCPU-hours."]}}